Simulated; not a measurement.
{"formula": "La3CoBi", "space_group": "Cmmm", "property": "plasma frequency and Fermi velocity", "method": {"name": "r²SCAN+rVV10", "program": "The DFT code and BoltzTraP2 26.3.1", "known_error": "In our tests on 28 metals, its plasma frequencies missed the measured ones by 13% in the median and were mostly too high, most of all in the magnets Fe and FeSn, at 1.7 and 2.6 times the measured."}, "notes": ["BoltzTraP2 interpolated the bands from 2964 irreducible k-points. The sums over the Fermi surface are at 300 K, without spin–orbit coupling. The plasma frequency is Drude's, unscreened. All electrons are taken to have one mean free path λ, which isn't calculated. Correlations that make electrons heavier are left out.", "These are the figures of the magnetic order that is given, and can change much with that order.", "The remaining notes are on the crystal's structure and ground state.", "r²SCAN puts the magnetic metals Cr, Fe and Co too low in energy beside many of their compounds, so one that has been made can seem unstable, most of all where that element is among its competing phases."], "caution": "The crystal's structure or ground state is in some doubt; see the notes after the results.", "values": {"plasma_frequency_eV": 2.1, "rms_fermi_velocity_1e5_m_per_s": 2.54, "resistivity_times_mean_free_path_1e-16_ohm_m2": 31.4, "lowest_plasma_frequency_eV": 1.36, "highest_plasma_frequency_eV": 2.74, "resistivity_times_mean_free_path_along_best_axis_1e-16_ohm_m2": 21.0, "resistivity_times_mean_free_path_along_worst_axis_1e-16_ohm_m2": 58.5}, "structure": {"cell": {"a": 7.817, "b": 15.19, "c": 4.897}, "sites": [["La", "4e", 0.25, 0.25, 0], ["La", "4g", 0.1974, 0, 0], ["La", "4j", 0, 0.379, 0.5], ["Co", "4i", 0, 0.4032, 0], ["Bi", "4j", 0, 0.1442, 0.5]], "relaxed_in": "r²SCAN+rVV10", "starting_structure": "a calculated one from the Alexandria database"}, "ground_state": {"method": "r²SCAN+rVV10", "program": "dft", "energy_above_hull_meV_per_atom": 62, "magnetic_order": "antiferromagnetic"}, "notes_on_the_results": {"notes": ["The plasma frequency is 2.74 eV along c, 1.97 along a and 1.36 along b, with a root mean square of 2.10. On their own k-mesh, these sums have 0.76 states per eV and atom at the Fermi level.", "The resistivity times λ is 21.0 × 10⁻¹⁶ Ω m² along c, 32.5 along a and 58.5 along b, with a harmonic mean of 31.4.", "The remaining notes are on the crystal's structure and ground state.", "Another structure of this formula, one built by analogy with a form of La₃CoSb, in space group Pnma, lies 61 meV per atom below the crystal.", "Each spin is spread over several atoms or lies between them. The spin density's absolute value adds up to 0.57 μB per formula unit, and the moments within atomic spheres, without their signs, to 0.12. The state that counts as parallel spins has a net moment of 0.47 μB per formula unit. DFT often gives a metal weak moments that the real one lacks, so this one's may not be real."]}, "run_times": {"this_property": ["r²SCAN+rVV10 single point with band energies, 20 runs (20 atoms, 160 k-points, spin-polarised): from 2.3 min (bands at 230 k-points) to 10 min (bands at 320 k-points) on 16 vCPUs (Intel Xeon), summing to 81 min.", "BoltzTraP2, band interpolation and Boltzmann transport, 6 runs (20 atoms, 22 bands): from 3 s (36 irreducible k-points) to 83 s (2,964 irreducible k-points) on 4 vCPUs, summing to 2.0 min.", "Together these used 22 vCPU-hours."]}}